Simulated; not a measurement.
{"formula": "Sc4Bi3Se", "space_group": "Cmmm", "property": "optical response and colour of a metal", "method": {"name": "r²SCAN+rVV10", "program": "dft", "known_error": "In our tests on 21 metals, its reflectance near 633 nm missed the measured one by 4 percentage points in the median, but by 19 to 28 in copper, TiN and AuAl₂, and in an earlier test by 38 in VN."}, "notes": ["The spectrum is that of independent particles, without local fields or spin–orbit coupling. The free electrons' damping isn't calculated, but taken as 0.1 eV. The transitions between bands are smeared by 0.1 eV, and their lifetimes, which would smooth peaks and dips, are left out.", "A reflectance is a flat surface's at normal incidence, and the colour is that of its mirror reflection in daylight. They and ε are means over polarisations. The film is free-standing and has that mean ε, and the sunlight is AM1.5G. The sphere is far smaller than the wavelength, and a value for a range is a mean over photon energy.", "The lowest plasmon is taken as the first energy at which ε₁ rises through zero with an ε₂ under 2, or under 5 if that zero is sharp. The strongest peak of energy loss can lie far higher. Over 8 eV ε₁ often grazes zero, so the plasmon can be many eV wide, and another zero could have counted. Its energy hasn't been tested against measurement."], "values": {"unscreened_plasma_energy_of_free_electrons_eV": 3.27, "least_unscreened_plasma_energy_over_polarisations_eV": 3.16, "polarisation_of_plasmon_and_onset": "none, as they are those of the mean ε", "lowest_plasmon_eV": 15.83, "interband_onset_eV": null, "reflectance_percent": {"450 nm": 43, "550 nm": 41, "633 nm": 41, "650 nm": 41}, "permittivity_at_633_nm": {"ε1": 7.9, "ε2": 13}, "interband_ε2": {"0.5 eV": 7.4, "0.75 eV": 9.6, "1 eV": 11, "1.25 eV": 12, "1.5 eV": 13, "2 eV": 13, "3 eV": 13, "5 eV": 8.0}, "colour_CIELAB": {"L*": 70, "a*": 0, "b*": -2, "C*": 2}, "sunlight_absorbed_by_an_opaque_piece_percent": 57, "daylight_through_a_10_nm_film_percent": 32, "width_of_hyperbolic_range_eV": 0.0, "absorption_of_a_small_sphere_in_water_um2_per_um3": {"400 to 700 nm": 13, "700 to 1350 nm": 5.7}, "mean_interband_ε2_from_800_to_2500_nm": 11}, "structure": {"cell": {"a": 8.296, "b": 11.714, "c": 4.135}, "sites": [["Sc", "4g", 0.2391, 0, 0], ["Sc", "4j", 0, 0.2432, 0.5], ["Bi", "2c", 0.5, 0, 0.5], ["Bi", "4e", 0.25, 0.25, 0], ["Se", "2d", 0, 0, 0.5]], "relaxed_in": "r²SCAN+rVV10", "starting_structure": "a calculated one from the Alexandria database"}, "ground_state": {"method": "r²SCAN+rVV10", "program": "dft", "energy_above_hull_meV_per_atom": 38, "magnetic_order": "none"}, "notes_on_the_results": {"notes": ["The free electrons' plasma energy is 3.27 eV (3.2 along a, 3.3 along b and 3.4 along c). The mean ε₁ first rises through zero at 0.70 eV, but with an ε₂ of 12 that is too damped to count as a plasmon. The lowest zero that is sharp, or has little loss, is the plasmon at 15.83 eV.", "Up to 8 eV, the mean ε₂ of the transitions between bands has a local peak of 14 at 2.6 eV. It is already over 1 at 0.3 eV, the lowest energy that is looked at, so no onset is given. A clear window, in which it stays under 1 just above the plasmon, is looked for only where the plasmon lies under 5 eV.", "The absorption of a small sphere of it in water has no strong, clear peak between 0.5 and 5 eV, but rises to 55 μm² per μm³ by 5 eV. The sphere's plasmon needs ε₁ near −3.5 and a small ε₂.", "From 3.97 eV to 4.37 eV, ε₁ is negative for one polarisation and positive for another, and that is the widest of several such stretches. But to count as hyperbolic it has to be larger in size than ε₂ in both, and no such range is 0.05 eV wide. Within that stretch it comes nearest at 4.24 eV, where ε is −0.55 + 9.6i along a, −0.01 + 10i along b and 0.56 + 10i along c."]}, "run_times": {"this_property": ["r²SCAN+rVV10 single point with independent-particle optics (8 atoms, 324 k-points, 76 empty bands): 20 min on 4 vCPUs (AMD EPYC)."]}}